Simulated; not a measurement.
{"formula": "Mg2Ir2In", "space_group": "Immm", "property": "relaxed structure and formation energy", "method": {"name": "r²SCAN", "program": "dft", "known_error": "On alloys and other crystals with few anions or none in our tests, it missed measured formation enthalpies by 0.05 eV per atom and volumes by 1.5% on average. Its competing phases and elements may have used any of our builds. Put on one zero, their energies agreed within 0.13 meV per atom in nine of ten, but about one magnetic run in fifty ended in another state."}, "notes": ["A learned potential took the relaxation's first steps, and DFT finished it. No distortion of lower symmetry was looked for, except any that an order of spins or orbitals brings, so the crystal may be unstable against one.", "The values with spin–orbit coupling rest on a further run, with no atom moved. All the others leave it out.", "The hull is built from a list of measured and predicted phases of these elements, in the same method. Most of those were relaxed by a learned potential and then loosely by DFT, which in a few left the potential's cell as it was.", "In our tests the cohesive energies of 22 transition metals missed by 0.4 eV per atom on average, and a compound carries its elements' errors in proportion.", "The states at the Fermi level are averaged over about 0.1 eV.", "The formation energy is relative to hcp Mg, fcc Ir and tetragonal In.", "Our list of phases has no other structure of this formula, so none was compared."], "values": {"formation_energy_eV_per_atom": -0.341, "energy_above_hull_meV_per_atom": 66, "cohesive_energy_eV_per_atom": 4.36, "band_gap_eV": 0.0, "states_at_fermi_level_per_eV_per_atom": 0.32, "unenhanced_sommerfeld_coefficient_mJ_per_K2_per_mol_of_atoms": 0.75, "density_g_per_cm3": 10.08, "volume_Å3_per_atom": 18.05, "magnetic_order": "none", "formation_energy_with_spin_orbit_eV_per_atom": -0.333, "band_gap_with_spin_orbit_eV": 0.0, "states_at_fermi_level_with_spin_orbit_per_eV_per_atom": 0.33, "dimensions_of_bonding": 3, "is_polar": false, "nearest_neighbours_Å": {"Ir–Ir": 2.49, "Ir–In": 2.66, "Mg–Ir": 2.77}, "neighbours": {"Mg": "6 Ir (2 at 2.77 and 4 at 2.86 Å), 1 Mg at 2.97 Å and 4 In (2 at 3.07 and 2 at 3.24 Å)", "Ir": "1 Ir at 2.49 Å, 2 In at 2.66 Å and 6 Mg (2 at 2.77 and 4 at 2.86 Å)", "In": "4 Ir at 2.66 Å and 8 Mg (4 at 3.07 and 4 at 3.24 Å)"}, "lowest_mixture_of_other_formulas": [{"formula": "MgIrIn", "space_group": "P4_2/mmc", "share_of_atoms": 0.6, "formation_energy_eV_per_atom": -0.412, "structure_is_by_analogy": true}, {"formula": "MgIr", "space_group": "Cmce", "share_of_atoms": 0.4, "formation_energy_eV_per_atom": -0.401, "structure_is_from": "the Materials Project"}], "energy_above_that_mixture_meV_per_atom": 66}, "structure": {"cell": {"a": 4.207, "b": 5.76, "c": 7.449}, "sites": [["Mg", "4i", 0, 0, 0.3008], ["Ir", "4g", 0, 0.2839, 0], ["In", "2b", 0, 0.5, 0.5]], "relaxed_in": "r²SCAN", "before_relaxation": {"source": "a calculated one from the Alexandria database", "space_group": "Immm", "cell": {"a": 4.239, "b": 5.825, "c": 7.466}, "sites": [["Mg", "4i", 0, 0, 0.3011], ["Ir", "4g", 0, 0.284, 0], ["In", "2b", 0, 0.5, 0.5]]}}, "notes_on_the_results": {"notes": ["No lower state came from starting with parallel spins."]}, "run_times": {"relaxation_and_ground_state": ["The learned potential PET-MAD, first guess at the structure, which DFT may not use (5 atoms): 15 s on 4 vCPUs (Intel Xeon).", "r²SCAN single point, 5 runs (5 atoms): from 6 s (360 k-points, spin-polarised, light settings) to 17 s (1,152 k-points) on 4 vCPUs, summing to 58 s.", "r²SCAN relaxation (5 atoms, 576 k-points, 6 steps): 15 s on 4 vCPUs (Intel Xeon).", "r²SCAN single point with band energies (5 atoms, 576 k-points, bands at 356 k-points): 23 s on 4 vCPUs (Intel Xeon).", "r²SCAN single point with density of states (5 atoms, 256 k-points, 2,048-point k-mesh for the density of states): 10 s on 4 vCPUs (AMD EPYC).", "r²SCAN+SOC single point with density of states (5 atoms, 256 k-points, 2,048-point k-mesh for the density of states): 11 s on 16 vCPUs (AMD EPYC).", "Together these used 11 vCPU-minutes."]}}